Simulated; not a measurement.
{"material": "amorphous In₄₇Zn₂₇W₁₆Ga₁₀ oxide", "nominal_atomic_percent": {"Ga": 3.84, "In": 18.04, "O": 61.61, "W": 6.14, "Zn": 10.36}, "how_its_cells_were_made": "The learned potential PET-MAD-S 1.6 cooled 6 melts of about 100 atoms (starting temperature 3000 to 3400 K) at 66 to 76 K/ps, with its pressure corrected to DFT's, to 45% of their starting temperature, and then to 300 K in a few ps. VASP, in r²SCAN+rVV10 without spin, then relaxed each glass's atoms and volume at 0 K. Springs kept the hot anions from pairing. So fast a quench leaves more disorder than a real glass has, and the composition may really crystallise or unmix.", "cells": 6, "density": {"method": "The volume that VASP's r²SCAN+rVV10 gave after the learned potential's quench.", "known_error": "It was 4% from the measured density (root mean square) in 45 oxide glasses and dense films.", "g_per_cm3": 6.56}, "thermal_conductivity": {"method": "Calculated by the harmonic theory of Allen and Feldman, in r²SCAN+rVV10 without spin, by our plane-wave PAW DFT code. That relaxed each cell's atoms again at its volume, to 0.003 eV/Å, and found its force constants by perturbation theory, at 500 eV and Γ. They were interpolated to 4×4×4 wavevectors, with the long-ranged forces of the Born charges. A mode's diffusivity sums its couplings to the others by the heat flux, and we gave that sum's delta function a Gaussian's standard deviation of 0.97 to 1 meV, which is four spacings of the lower half of the modes. The modes have Bose–Einstein statistics, and the structure is frozen at every temperature. Anharmonicity, the long free paths of sound waves, any electrons' heat and a film's interfaces are left out.", "known_error": "It usually reads low, and it failed its check on films. For about 55 bulk oxide glasses at room temperature, it gave a median 0.8 of the measured value, and 0.65 to 1.1 for eight in ten. About a quarter of those were measured as diffusivities, which we multiplied by our own heat capacities. For 19 oxide and nitride films the median was 0.8 too, but that range was 0.5 to 1.6, and it predicted the changes between one laboratory's films no better than assuming none. In–Zn and In–Ga–Zn oxides read 0.45 to 0.75, and no oxide of Hf or Zr could be checked. Other temperatures are nearly unchecked, and the cold values can be much lower still, as Si₃N₄'s was at 100 K.", "numerical_tests": "In tests on three to fourteen oxide cells each, other k-points, a higher cutoff or HSE06 moved the value at 300 K by under 2%. Twice the atoms moved Al₂O₃'s by 2%, and SiO₂'s by −1 ± 8%. VASP's force constants, with our own sum, agreed within 3% in two cells.", "at_300_k_w_per_m_k": 0.704, "its_standard_error_over_the_cells": 0.03, "by_cell_at_300_k_w_per_m_k": {"1": 0.757, "2": 0.672, "3": 0.647, "4": 0.749, "5": 0.776, "6": 0.623}, "thermal_diffusivity_at_300_k_mm2_per_s": 0.285, "by_temperature_w_per_m_k": {"100 K": 0.411, "150 K": 0.53, "200 K": 0.61, "250 K": 0.665, "300 K": 0.704, "400 K": 0.751, "500 K": 0.777, "600 K": 0.793}}, "minimum_thermal_conductivity": {"method": "Cahill and Pohl's formula, for comparison, with the speeds of sound from Voigt's averages of VASP's r²SCAN+rVV10 elastic constants. For those a learned potential proposed how the ions follow a strain.", "known_error": "For about 75 oxides and nitrides, the value at 300 K was a median 1.0 times the measured one, and 0.7 to 1.6 for eight in ten. Such cells' Young's moduli average about a fifth under the measured ones, so the speeds are probably a tenth low.", "longitudinal_and_transverse_speeds_km_per_s": [4.52, 2.21], "at_300_k_w_per_m_k": 0.82, "at_high_temperature_w_per_m_k": 0.9}, "thermodynamics": {"method": "Our harmonic sums over the same r²SCAN+rVV10 modes of our DFT code, at constant volume.", "known_error": "They weren't checked against measurements. They leave out anharmonicity, expansion, the glass transition and the configurational entropy.", "heat_capacity_j_per_g_k": {"100 K": 0.176, "150 K": 0.249, "200 K": 0.305, "250 K": 0.346, "300 K": 0.376, "400 K": 0.415, "500 K": 0.437, "600 K": 0.451}, "vibrational_entropy_at_300_k_j_per_k_and_mole_of_atoms": 22.3, "zero_point_energy_mev_per_atom": 64.1}, "vibrations": {"method": "Our sums over the same harmonic r²SCAN+rVV10 modes and Allen–Feldman diffusivities of our DFT code, with the cells pooled. A participation ratio is 1 where all atoms share a mode's energy equally.", "known_error": "They weren't checked against measurements. In four cells of various glasses, VASP's wavenumbers agreed within about 5 cm⁻¹ (root mean square). So small a cell describes the lowest band poorly, and overstates a localised mode's participation ratio.", "columns": ["per cent of the modes", "their mean diffusivity in mm²/s", "per cent of the conductivity at 300 K", "their mean participation ratio at Γ", "per cent of the infrared intensity at Γ, by the Born charges of every cell"], "by_wavenumber_per_cm": {"0 to 50": [2.7, 0.654, 8.0, 0.2, 0.4], "50 to 100": [10.1, 0.413, 18.7, 0.28, 1.3], "100 to 150": [11.7, 0.361, 18.5, 0.33, 2.4], "150 to 200": [10.0, 0.327, 13.9, 0.37, 4.1], "200 to 250": [8.6, 0.258, 9.2, 0.38, 5.0], "250 to 300": [7.2, 0.205, 5.8, 0.34, 6.9], "300 to 350": [6.5, 0.205, 4.9, 0.29, 8.6], "350 to 400": [5.9, 0.213, 4.4, 0.26, 9.5], "400 to 450": [6.0, 0.212, 4.1, 0.24, 9.4], "450 to 500": [5.7, 0.201, 3.5, 0.21, 10.8], "500 to 550": [5.0, 0.196, 2.7, 0.19, 7.2], "550 to 600": [4.9, 0.167, 2.1, 0.16, 7.8], "600 to 650": [4.1, 0.174, 1.6, 0.14, 6.3], "650 to 700": [3.6, 0.174, 1.3, 0.13, 5.1], "700 to 750": [2.5, 0.124, 0.6, 0.09, 3.6], "750 to 800": [1.7, 0.134, 0.4, 0.08, 4.0], "800 to 850": [1.6, 0.106, 0.2, 0.06, 4.0], "850 to 900": [0.9, 0.093, 0.1, 0.05, 1.6], "900 to 950": [1.2, 0.018, 0.0, 0.03, 1.6], "950 to 1000": [0.2, 0.006, 0.0, 0.02, 0.3]}}, "dielectric_response": {"method": "Perturbation theory in r²SCAN+rVV10 by our DFT code, on a shifted 2×2×2 mesh, with the ions' part from the harmonic modes at Γ. One soft mode can dominate that part in a cell, so these are medians over every cell.", "known_error": "These weren't themselves checked against measurements. In 356 oxide cells both constants were a median 2% above those of a method in VASP, whose static constant erred by about 25% against measured oxides. That one was 1.6 to 1.8 times too high for five of nine films with much La or Zr, and only 0.4 to 0.6 of the four highest measured constants, those of Nb₂O₅, SrTa₂O₆, LaLuO₃ and a bismuth borate.", "electronic_dielectric_constant": 4.27, "static_dielectric_constant": 17.0, "mean_born_charges_e": {"Ga": 3.02, "In": 3.35, "O": -2.12, "W": 5.73, "Zn": 2.21}}, "run_times": ["r²SCAN+rVV10 relaxation, perturbation theory with a field and Allen–Feldman sums in our DFT code, 6 runs (99 to 101 atoms): 560 to 753 s each on 16 vCPUs (AMD EPYC, Intel Xeon)."]}